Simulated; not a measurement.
{"formula": "GaTaF6", "space_group": "Fm-3m", "property": "electric field gradients and quadrupole couplings", "method": {"name": "r²SCAN", "program": "dft", "known_error": "In our tests on 74 crystals, 83 quadrupole couplings of various elements lay typically 10% from the measured ones, and within 25% four times in five, though small ones can be far off."}, "notes": ["The gradients are for atoms at rest. Vzz is the tensor's principal value of largest size.", "Spin–orbit coupling is left out, which can move the gradients at and beside Ta. In our tests it moved some heavy elements' by next to nothing, and Bi's in Bi₂Se₃ by over half.", "The remaining notes are on the crystal's structure and ground state.", "The gap of a halide in r²SCAN is typically 25 to 35% too narrow, by our tests.", "With spin–orbit coupling a gap in r²SCAN is usually too narrow, so it needn't be nearer the real one than the gap without."], "structure": {"cell": {"a": 9.056}, "sites": [["Ga", "4a", 0, 0, 0], ["Ta", "4b", 0.5, 0.5, 0.5], ["F", "24e", 0.2894, 0, 0]], "relaxed_in": "r²SCAN", "starting_structure": "a calculated one, made by putting other elements into a structure from the Materials Project or the Crystallography Open Database and relaxing it with the learned potential PET-OMat"}, "values": {"sites": {"Ga": {"Vzz_1e21_V_per_m2": 0.0}, "Ta": {"Vzz_1e21_V_per_m2": 0.0}, "F": {"Vzz_1e21_V_per_m2": 5.08, "asymmetry": 0.0, "Vzz_axis": "along ⟨100⟩ (towards a neighbouring Ta)"}}}, "ground_state": {"method": "r²SCAN", "program": "dft", "energy_above_hull_meV_per_atom": 50, "magnetic_order": "none"}, "notes_on_the_results": {"notes": ["Among the atoms of F, Vzz lies along 3 different directions.", "By Löwdin's projections, F's p orbital along the axis of Vzz holds 1.79 electrons, and the two across it 1.87 each on average. These counts move charge from anions to cations, so they compare only between sites with like neighbours, and to about 0.03 electron. In our tests an imbalance of under 0.2 electron followed the gradient poorly."]}, "run_times": {"this_property": ["r²SCAN single point with electric field gradients (8 atoms, 6×6×6 k-mesh): 5 s on 4 vCPUs (AMD EPYC).", "r²SCAN single point (8 atoms, 6×6×6 k-mesh): 4 s on 4 vCPUs (AMD EPYC).", "Together these used 36 vCPU-seconds."]}}